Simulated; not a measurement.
{"series": "added S (1 for each (1×1) cell), on bare B2 (110) faces of the class: metal", "what_changes": "the material, and with it the slab's cell and thickness", "about": "These values are gathered from the members' own records, and the series may have further members that aren't given here. A pair of members is compared in the methods that have both. The methods disagree on it if two put it in opposite orders, each by more than any stated margin, and it's otherwise too close to tell if one is within that margin. Signs are counted likewise. A percentage is null where the mean size is within the margin. Agreement between methods doesn't show that they're right.", "quantities": [{"quantity": "the mean energy of 1/2 S₂(g) → S(surface), in eV", "methods_and_checks": ["r²SCAN+rVV10, on the lowest structures that a search on learned potentials and DFT's relaxations found. A mean or a change counts from the starting surface. RPBE and rev-vdW-DF2 are single points on the r²SCAN+rVV10 structures and lattice, and of those only rev-vdW-DF2 has dispersion. The cell keeps the untreated lattice, so a modified layer can be strained. Energies have no zero-point, thermal or spin–orbit terms, and none is a barrier. Against measurements, r²SCAN+rVV10 overbound atoms on metals by a mean 12% of their bonds (28% for halogens), where RPBE erred by 5%, and its shifts of levels were off by 38%. Both missed our marks."], "members": [{"member": "bare NiAl(110), at 8.7 per nm²", "note": "Back bonds broken in the cell: 14. Added atoms that lie beneath a neighbour: 0. Atoms other than H, N, O, S and halogens that lie over 1.2 Å from the starting places that they best match: 2 Al (up to 3.9 Å; 2 lifted by over 1.5 Å, and at most 1.9) and 1 Ni (up to 4.9 Å). New bonds among the surface's own atoms: 5 Ni–Ni and 3 Al–Ni.", "r²SCAN+rVV10": -2.25, "RPBE": -1.62, "rev-vdW-DF2": -2.11}, {"member": "bare RuAl(110), at 8.0 per nm²", "note": "The added atoms lie on the surface, and break none of its back bonds. Its own record lists a doubt.", "r²SCAN+rVV10": -2.85, "RPBE": -2.18, "rev-vdW-DF2": -2.69}], "agreement": {"margin": 0.03, "all methods": {"on_each_member's_sign": {"agree": 2, "disagree": 0}, "on_each_pair's_order": {"agree": 1, "disagree": 0}}, "RPBE against r²SCAN+rVV10": {"on_each_member's_sign": {"agree": 2, "disagree": 0}, "on_each_pair's_order": {"agree": 1, "disagree": 0}, "mean_difference": 0.65, "mean_absolute_difference_as_percent_of_the_mean_size": 25.5, "mean_absolute_difference_in_changes_between_members_as_percent_of_their_mean_size": 6.7}, "rev-vdW-DF2 against r²SCAN+rVV10": {"on_each_member's_sign": {"agree": 2, "disagree": 0}, "on_each_pair's_order": {"agree": 1, "disagree": 0}, "mean_difference": 0.15, "mean_absolute_difference_as_percent_of_the_mean_size": 5.9, "mean_absolute_difference_in_changes_between_members_as_percent_of_their_mean_size": 3.3}}}, {"quantity": "the change of the work function, in eV", "methods_and_checks": [{"for": ["bare NiAl(110), at 8.7 per nm²"], "about": "r²SCAN+rVV10, on the lowest structures that a search on learned potentials and DFT's relaxations found. A mean or a change counts from the starting surface. RPBE and rev-vdW-DF2 are single points on the r²SCAN+rVV10 structures and lattice, and of those only rev-vdW-DF2 has dispersion. The cell keeps the untreated lattice, so a modified layer can be strained. Energies have no zero-point, thermal or spin–orbit terms, and none is a barrier. Against measurements, r²SCAN+rVV10 overbound atoms on metals by a mean 12% of their bonds (28% for halogens), where RPBE erred by 5%, and its shifts of levels were off by 38%. Both missed our marks. A rebuilt layer's shift of levels depends on the structure that its search ended in, which all the methods share. In 76 such layers a second search moved it by a mean 22% (0.24 eV) in r²SCAN+rVV10, and by up to 2 eV, with a change of sign. It moved 78 plain overlayers' shifts by a mean 4%, and seven of those by 0.05 to 0.5 eV."}, {"for": ["bare RuAl(110), at 8.0 per nm²"], "about": "r²SCAN+rVV10, on the lowest structures that a search on learned potentials and DFT's relaxations found. A mean or a change counts from the starting surface. RPBE and rev-vdW-DF2 are single points on the r²SCAN+rVV10 structures and lattice, and of those only rev-vdW-DF2 has dispersion. The cell keeps the untreated lattice, so a modified layer can be strained. Energies have no zero-point, thermal or spin–orbit terms, and none is a barrier. Against measurements, r²SCAN+rVV10 overbound atoms on metals by a mean 12% of their bonds (28% for halogens), where RPBE erred by 5%, and its shifts of levels were off by 38%. Both missed our marks."}], "members": [{"member": "bare NiAl(110), at 8.7 per nm²", "r²SCAN+rVV10": 0.7, "RPBE": 0.69, "rev-vdW-DF2": 0.69}, {"member": "bare RuAl(110), at 8.0 per nm²", "note": "Its own record lists a doubt.", "r²SCAN+rVV10": 0.7, "RPBE": 0.68, "rev-vdW-DF2": 0.61}], "agreement": {"margin": 0.03, "all methods": {"on_each_member's_sign": {"agree": 2, "disagree": 0}, "on_each_pair's_order": {"agree": 0, "disagree": 0, "too_close_to_tell": 1}}, "RPBE against r²SCAN+rVV10": {"on_each_member's_sign": {"agree": 2, "disagree": 0}, "on_each_pair's_order": {"agree": 0, "disagree": 0, "too_close_to_tell": 1}, "mean_difference": -0.015, "mean_absolute_difference_as_percent_of_the_mean_size": 2.1, "mean_absolute_difference_in_changes_between_members_as_percent_of_their_mean_size": null}, "rev-vdW-DF2 against r²SCAN+rVV10": {"on_each_member's_sign": {"agree": 2, "disagree": 0}, "on_each_pair's_order": {"agree": 0, "disagree": 0, "too_close_to_tell": 1}, "mean_difference": -0.05, "mean_absolute_difference_as_percent_of_the_mean_size": 7.1, "mean_absolute_difference_in_changes_between_members_as_percent_of_their_mean_size": null}}}]}